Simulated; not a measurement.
{"formula": "Rb3Na3CaBr8", "space_group": "R-3m", "property": "refractive index and optical absorption", "method": {"name": "r²SCAN+rVV10 by independent particles, moved to HSE06's gap, without excitons, local fields, phonons or spin–orbit coupling", "program": "dft", "known_error": "In our tests on 54 crystals with direct gaps over 1.2 eV, it missed the refractive index measured below the gap by 3% on average, while Abbe numbers were about a quarter too high, and absorption near the edge was often only half the measured."}, "notes": ["The onsets rest on HSE06's gap, which is too narrow in such halides, and leave out excitons, which lower a real edge and so take back part of that error. In our tests on five, that gap lay from 1.5 eV under the measured edge of absorption to 0.3 above it.", "The remaining notes are on the crystal's structure and ground state.", "The gap of a halide in r²SCAN+rVV10 is typically 25 to 35% too narrow, by our tests."], "caution": "Some of these results are doubtful; see the notes after them.", "values": {"refractive_index_at_long_wavelengths": 1.65, "electronic_permittivity": 2.71, "refractive_index_at_589_nm": 1.67, "refractive_index_at_589_nm_by_polarisation": {"across c": 1.67, "along c": 1.68}, "birefringence_at_long_wavelengths": 0.008, "birefringence_at_589_nm": 0.009, "abbe_number": 37, "onset_of_direct_absorption_at_1_per_μm_eV": 5.53, "onset_above_band_gap_eV": 0.03, "onset_of_direct_absorption_at_10_per_μm_eV": 6.38, "direct_absorption_at_589_nm_per_μm": 0, "efficiency_of_an_ideal_solar_cell_0.5_μm_thick_by_direct_absorption_percent": 0.0}, "structure": {"cell": {"a": 8.656, "c": 23.414}, "sites": [["Rb", "9d", 0.5, 0, 0.5], ["Na", "9e", 0.5, 0, 0], ["Ca", "3a", 0, 0, 0], ["Br", "6c", 0, 0, 0.2636], ["Br", "18h", 0.1618, 0.8382, 0.0683]], "relaxed_in": "r²SCAN+rVV10", "starting_structure": "a calculated one from the Alexandria database"}, "ground_state": {"method": "r²SCAN+rVV10", "program": "dft", "energy_above_hull_meV_per_atom": 35, "magnetic_order": "none"}, "notes_on_the_results": {"notes": ["Every transition is moved up by 0.61 eV, which makes the least direct gap 5.50 eV, as in HSE06. That is also its band gap.", "The transition across r²SCAN+rVV10's least direct gap, at Γ, is allowed: its Kane energy 2|p|²/m is 4.54 eV, as a mean over polarisations (6.8 across c and 0.00 along c). That is summed over the 2 transitions within about 0.03 eV of the lowest. Another strong transition lies only 0.12 eV higher, and isn't counted.", "Some polarisation reaches 1 per μm at 5.51 eV, and at 5.62 eV all of them do, a spread of 0.11 eV. By axis, it is first reached at 5.51 eV across c and 5.62 eV along c.", "Up to 12 eV, the mean ε₂, smoothed by 0.1 eV, has peaks of 4.0 at 8.5 eV and 4.0 at 10.9 eV.", "Spin–orbit coupling, which is left out, narrows the least direct gap by 0.18 eV, and may move the onsets by as much."]}, "run_times": {"this_property": ["HSE06 single point with band energies (15 atoms, 16 k-points, bands at 2 k-points): 18 s on 16 vCPUs (Intel Xeon).", "r²SCAN+rVV10 single point with independent-particle optics (15 atoms, 50 k-points, 152 bands, k·p interpolation between the k-points): 1.7 min on 4 vCPUs (Intel Xeon).", "r²SCAN+rVV10 single point with independent-particle optics (15 atoms, 50 k-points, 1 k-point for the optics, 52 empty bands): 58 s on 4 vCPUs (Intel Xeon).", "Together these used 15 vCPU-minutes."]}}